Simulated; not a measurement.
{"formula": "Sr6SbP2I3", "space_group": "C2/m", "property": "Mössbauer parameters", "of": {"nucleus": "121Sb"}, "method": {"name": "r²SCAN+rVV10", "program": "dft", "known_error": "In our tests its isomer shifts missed 16 measured ones by 0.5 mm/s on average, and its quadrupole couplings missed 83 measured ones of various elements, three of them Sb's, by 10% in the median."}, "notes": ["The parameters are for atoms at rest. Velocities are for the γ ray of 37.13 keV. The coupling is eQVzz, for the ground level's tabulated quadrupole moment Q of −543 mb (Stone, IAEA, INDC(NDS)-0833, 2021).", "The isomer shift is against InSb, from the density at the nucleus by a straight line that is fitted to the measured shifts of 16 sites. In our tests that line put InSb itself at +0.47 mm/s, and not at zero. How well it ranks similar crystals hasn't been tested.", "Spin–orbit coupling is left out, which can move the gradients at and beside Sb and I. In our tests it moved some heavy elements' by next to nothing, and Bi's in Bi₂Se₃ by over half.", "The remaining notes are on the crystal's structure and ground state.", "The gap in r²SCAN+rVV10 is typically 20 to 30% too narrow, by our tests."], "values": {"sites": {"Sb": {"isomer_shift_mm_per_s": 1.55, "quadrupole_coupling_mm_per_s": -2.2, "Vzz_1e21_V_per_m2": 5.03, "asymmetry": 0.02, "Vzz_axis": "at 61° to its shortest bond (to Sr)"}}}, "structure": {"cell": {"a": 7.99, "b": 13.836, "c": 8.23, "beta": 108.9}, "sites": [["Sr", "4i", 0.2839, 0, 0.7997], ["Sr", "8j", 0.2424, 0.1754, 0.2008], ["Sb", "2a", 0, 0, 0], ["P", "4g", 0, 0.3333, 0], ["I", "2d", 0, 0.5, 0.5], ["I", "4h", 0, 0.1645, 0.5]], "relaxed_in": "r²SCAN+rVV10", "starting_structure": "a calculated one from the Alexandria database"}, "ground_state": {"method": "r²SCAN+rVV10", "program": "dft", "energy_above_hull_meV_per_atom": 10, "magnetic_order": "none"}, "notes_on_the_results": {"notes": ["By Löwdin's projections, Sb's valence shell holds 1.44 s and 4.12 p electrons, of which the p orbital along the axis of Vzz holds 1.39 electrons, and the two across it 1.37 each on average. These counts move charge from anions to cations, so they compare only between sites with like neighbours, and to about 0.03 electron. In our tests an imbalance of under 0.2 electron followed the gradient poorly. In a few test crystals an s electron was worth about −19 mm/s of shift, and a p electron +1."]}, "run_times": {"this_property": ["r²SCAN+rVV10 single point with electric field gradients (12 atoms, 100 k-points): 12 s on 16 vCPUs (Intel Xeon).", "r²SCAN+rVV10 single point (12 atoms, 100 k-points): 9 s on 16 vCPUs (AMD EPYC).", "Together these used 5.6 vCPU-minutes."]}}